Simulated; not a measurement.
{"series": "Wet etching of Ga(OH)₂(H₂O)–OIn(OH)₂(H₂O), with 3 further water molecules", "what_changes": "the etchant", "about": "These values are gathered from the members' own records, and the series may have further members that aren't given here. A pair of members is compared in the methods that have both. The methods disagree on it if two put it in opposite orders, each by more than any stated margin, and it's otherwise too close to tell if one is within that margin. Signs are counted likewise. A percentage is null where the mean size is within the margin. Agreement between methods doesn't show that they're right.", "quantities": [{"quantity": "the free-energy barrier at 25 °C, in kJ/mol, as the largest rise from the separate reactants, their complex or an intermediate", "methods_and_checks": ["Each cluster is a free molecule, whose name gives the bond that breaks after a dash, or as atoms 1 and 2 of its SMILES, and one step's rate isn't a film's etch rate. The functionals' values are def2-TZVPD single points by PySCF 2.15.1, in SMD water unless another continuum is named, on B3LYP-D4's structures, which a learned potential proposed, and with B3LYP-D4's vibrations. Any CCSD(T) is Psi4 1.11's DLPNO, with MP2's correction to the basis limit and ωB97M-V's solvation. The separate reactants are the cluster alone, and the etchant with its waters, each at 1 mol/L but for water, which is pure. Every method's barrier is along the path whose top is the lowest found by ωB97M-V, though it may start from a minimum beside that path, and every method's highest free energy is on that same path, which needn't be the lowest by the other methods. These calculations missed their check against measurements. ωB97M-V's barriers are 13 kJ/mol (17%) off on average for molecules in water, and order 49 of 53 clearly different pairs rightly, but its differences are about as far off as the measured ones are large. Against films' etch rates it's 27 kJ/mol (30%) off for Si, Ge and their compounds, and 44 (54%) too low for metals' oxides. It orders only 24 of 35 clear pairs of films rightly, and wrongly makes nitride faster than silica in dilute HF, and Ge slower than Si in H₂O₂.", "A metal starts with at most four neighbours here, fewer than it has in many solids, and so may react far more easily than its film. Its levels include its uptake of water, which is taken to be fast, so they aren't like for like with a nonmetal's. It can take up only the case's own few waters, which it shares with any second metal, so it may still have too few.", {"for": ["HF with H₃O⁺", "HCl"], "about": "The etchant's parts start together, and the cost of bringing them together from a dilute bath is left out."}], "members": [{"member": "HF", "note": "Binding first. The cluster's form has OH(Ga) and OH(Ga)(In) in place of the named form's O(Ga)(In) and OH₂(Ga), since none was found that is clearly lower by ωB97M-V.", "ωB97M-V": 27.1, "PBE0-D3(BJ)": 33.1, "r²SCAN-D4": 29.9, "LC-ωPBE-D3(BJ)": 31.9, "ωB97M-V in C-PCM": 30.1}, {"member": "F⁻", "note": "Binding first. The cluster's form has OH(Ga) and OH(Ga)(In) in place of the named form's O(Ga)(In) and OH₂(Ga), since none was found that is clearly lower by ωB97M-V.", "ωB97M-V": 26.1, "PBE0-D3(BJ)": 29.4, "r²SCAN-D4": 27.4, "LC-ωPBE-D3(BJ)": 29.9, "ωB97M-V in C-PCM": 27.0}, {"member": "HF₂⁻", "note": "Binding first. The cluster's form has OH(Ga) and OH(Ga)(In) in place of the named form's O(Ga)(In) and OH₂(Ga), since none was found that is clearly lower by ωB97M-V. Its record lists a doubt.", "ωB97M-V": 37.5, "PBE0-D3(BJ)": 23.9, "r²SCAN-D4": 39.4, "LC-ωPBE-D3(BJ)": 29.8, "ωB97M-V in C-PCM": 32.4}, {"member": "HF with H₃O⁺", "note": "Binding first. Its zero leaves out the coming together of HF and H₃O⁺ from a dilute bath, whose free energy is +21 kJ/mol by ωB97M-V at 1 mol/L, from three waters round each. The cluster's form has OH(Ga) and OH(Ga)(In) in place of the named form's O(Ga)(In) and OH₂(Ga), since none was found that is clearly lower by ωB97M-V.", "ωB97M-V": 29.1, "PBE0-D3(BJ)": 35.0, "r²SCAN-D4": 30.9, "LC-ωPBE-D3(BJ)": 32.5, "ωB97M-V in C-PCM": 37.5}, {"member": "H₃PO₄", "note": "Binding first. The cluster's form has OH(Ga) and OH(Ga)(In) in place of the named form's O(Ga)(In) and OH₂(Ga), since none was found that is clearly lower by ωB97M-V.", "ωB97M-V": 46.4, "PBE0-D3(BJ)": 48.1, "r²SCAN-D4": 43.6, "LC-ωPBE-D3(BJ)": 46.1, "ωB97M-V in C-PCM": 38.5}, {"member": "HCl", "note": "Binding first. Its zero leaves out the coming together of Cl⁻ and H₃O⁺ from a dilute bath, whose free energy is +22 kJ/mol by ωB97M-V at 1 mol/L, from three waters round each. The cluster's form has OH(Ga) and OH(Ga)(In) in place of the named form's O(Ga)(In) and OH₂(Ga), since none was found that is clearly lower by ωB97M-V. Its record lists a doubt.", "ωB97M-V": 30.1, "PBE0-D3(BJ)": 32.6, "r²SCAN-D4": 29.6, "LC-ωPBE-D3(BJ)": 31.1, "ωB97M-V in C-PCM": 29.5}, {"member": "H₂O₂, keeping its O–O bond", "note": "Binding first. The cluster's form has OH(Ga) and OH(Ga)(In) in place of the named form's O(Ga)(In) and OH₂(Ga), since none was found that is clearly lower by ωB97M-V.", "ωB97M-V": 39.1, "PBE0-D3(BJ)": 46.3, "r²SCAN-D4": 38.8, "LC-ωPBE-D3(BJ)": 42.7, "ωB97M-V in C-PCM": 48.8}], "agreement": {"margin": 4.0, "all methods": {"on_each_member's_sign": {"agree": 7, "disagree": 0}, "on_each_pair's_order": {"agree": 8, "disagree": 5, "too_close_to_tell": 8}}, "PBE0-D3(BJ) against ωB97M-V": {"on_each_member's_sign": {"agree": 7, "disagree": 0}, "on_each_pair's_order": {"agree": 9, "disagree": 4, "too_close_to_tell": 8}, "mean_difference": 1.86, "mean_absolute_difference_as_percent_of_the_mean_size": 17.1, "mean_absolute_difference_in_changes_between_members_as_percent_of_their_mean_size": 79.7}, "r²SCAN-D4 against ωB97M-V": {"on_each_member's_sign": {"agree": 7, "disagree": 0}, "on_each_pair's_order": {"agree": 14, "disagree": 0, "too_close_to_tell": 7}, "mean_difference": 0.6, "mean_absolute_difference_as_percent_of_the_mean_size": 4.8, "mean_absolute_difference_in_changes_between_members_as_percent_of_their_mean_size": 25.4}, "LC-ωPBE-D3(BJ) against ωB97M-V": {"on_each_member's_sign": {"agree": 7, "disagree": 0}, "on_each_pair's_order": {"agree": 9, "disagree": 0, "too_close_to_tell": 12}, "mean_difference": 1.23, "mean_absolute_difference_as_percent_of_the_mean_size": 10.5, "mean_absolute_difference_in_changes_between_members_as_percent_of_their_mean_size": 51.8}, "ωB97M-V in C-PCM against ωB97M-V": {"on_each_member's_sign": {"agree": 7, "disagree": 0}, "on_each_pair's_order": {"agree": 9, "disagree": 2, "too_close_to_tell": 10}, "mean_difference": 1.2, "mean_absolute_difference_as_percent_of_the_mean_size": 15.1, "mean_absolute_difference_in_changes_between_members_as_percent_of_their_mean_size": 89.4}}}, {"quantity": "the path's highest free energy above the separate reactants at 25 °C, in kJ/mol", "methods_and_checks": ["Each cluster is a free molecule, whose name gives the bond that breaks after a dash, or as atoms 1 and 2 of its SMILES, and one step's rate isn't a film's etch rate. The functionals' values are def2-TZVPD single points by PySCF 2.15.1, in SMD water unless another continuum is named, on B3LYP-D4's structures, which a learned potential proposed, and with B3LYP-D4's vibrations. Any CCSD(T) is Psi4 1.11's DLPNO, with MP2's correction to the basis limit and ωB97M-V's solvation. The separate reactants are the cluster alone, and the etchant with its waters, each at 1 mol/L but for water, which is pure. Every method's barrier is along the path whose top is the lowest found by ωB97M-V, though it may start from a minimum beside that path, and every method's highest free energy is on that same path, which needn't be the lowest by the other methods. These calculations missed their check against measurements. ωB97M-V's barriers are 13 kJ/mol (17%) off on average for molecules in water, and order 49 of 53 clearly different pairs rightly, but its differences are about as far off as the measured ones are large. Against films' etch rates it's 27 kJ/mol (30%) off for Si, Ge and their compounds, and 44 (54%) too low for metals' oxides. It orders only 24 of 35 clear pairs of films rightly, and wrongly makes nitride faster than silica in dilute HF, and Ge slower than Si in H₂O₂.", "A metal starts with at most four neighbours here, fewer than it has in many solids, and so may react far more easily than its film. Its levels include its uptake of water, which is taken to be fast, so they aren't like for like with a nonmetal's. It can take up only the case's own few waters, which it shares with any second metal, so it may still have too few.", {"for": ["HF with H₃O⁺", "HCl"], "about": "The etchant's parts start together, and the cost of bringing them together from a dilute bath is left out."}], "members": [{"member": "HF", "ωB97M-V": -42.2, "PBE0-D3(BJ)": -27.8, "r²SCAN-D4": -47.7, "LC-ωPBE-D3(BJ)": -33.5, "ωB97M-V in C-PCM": -52.7}, {"member": "F⁻", "ωB97M-V": -7.8, "PBE0-D3(BJ)": 4.4, "r²SCAN-D4": -18.0, "LC-ωPBE-D3(BJ)": 4.6, "ωB97M-V in C-PCM": -35.6}, {"member": "HF₂⁻", "ωB97M-V": -25.3, "PBE0-D3(BJ)": -16.6, "r²SCAN-D4": -36.8, "LC-ωPBE-D3(BJ)": -16.4, "ωB97M-V in C-PCM": -49.8}, {"member": "HF with H₃O⁺", "ωB97M-V": -91.4, "PBE0-D3(BJ)": -70.9, "r²SCAN-D4": -86.8, "LC-ωPBE-D3(BJ)": -79.5, "ωB97M-V in C-PCM": -100.6}, {"member": "H₃PO₄", "ωB97M-V": -50.0, "PBE0-D3(BJ)": -40.8, "r²SCAN-D4": -59.8, "LC-ωPBE-D3(BJ)": -44.5, "ωB97M-V in C-PCM": -69.3}, {"member": "HCl", "ωB97M-V": -65.1, "PBE0-D3(BJ)": -48.7, "r²SCAN-D4": -63.8, "LC-ωPBE-D3(BJ)": -56.5, "ωB97M-V in C-PCM": -86.4}, {"member": "H₂O₂, keeping its O–O bond", "ωB97M-V": -8.2, "PBE0-D3(BJ)": 4.7, "r²SCAN-D4": -21.6, "LC-ωPBE-D3(BJ)": 0.8, "ωB97M-V in C-PCM": -17.9}], "agreement": {"margin": 4.0, "all methods": {"on_each_member's_sign": {"agree": 5, "disagree": 2}, "on_each_pair's_order": {"agree": 18, "disagree": 0, "too_close_to_tell": 3}}, "PBE0-D3(BJ) against ωB97M-V": {"on_each_member's_sign": {"agree": 5, "disagree": 2}, "on_each_pair's_order": {"agree": 20, "disagree": 0, "too_close_to_tell": 1}, "mean_difference": 13.5, "mean_absolute_difference_as_percent_of_the_mean_size": 32.5, "mean_absolute_difference_in_changes_between_members_as_percent_of_their_mean_size": 13.4}, "r²SCAN-D4 against ωB97M-V": {"on_each_member's_sign": {"agree": 7, "disagree": 0}, "on_each_pair's_order": {"agree": 19, "disagree": 0, "too_close_to_tell": 2}, "mean_difference": -6.36, "mean_absolute_difference_as_percent_of_the_mean_size": 19.4, "mean_absolute_difference_in_changes_between_members_as_percent_of_their_mean_size": 21.7}, "LC-ωPBE-D3(BJ) against ωB97M-V": {"on_each_member's_sign": {"agree": 5, "disagree": 1, "too_close_to_tell": 1}, "on_each_pair's_order": {"agree": 20, "disagree": 0, "too_close_to_tell": 1}, "mean_difference": 9.29, "mean_absolute_difference_as_percent_of_the_mean_size": 22.4, "mean_absolute_difference_in_changes_between_members_as_percent_of_their_mean_size": 7.1}, "ωB97M-V in C-PCM against ωB97M-V": {"on_each_member's_sign": {"agree": 7, "disagree": 0}, "on_each_pair's_order": {"agree": 19, "disagree": 0, "too_close_to_tell": 2}, "mean_difference": -17.5, "mean_absolute_difference_as_percent_of_the_mean_size": 42.2, "mean_absolute_difference_in_changes_between_members_as_percent_of_their_mean_size": 24.7}}}, {"quantity": "the free energy of the whole reaction with the neutral reagent, between separate molecules with no explicit water at 25 °C, in kJ/mol", "methods_and_checks": ["Each cluster is a free molecule, whose name gives the bond that breaks after a dash, or as atoms 1 and 2 of its SMILES, and one step's rate isn't a film's etch rate. The functionals' values are def2-TZVPD single points by PySCF 2.15.1, in SMD water unless another continuum is named, on B3LYP-D4's structures, which a learned potential proposed, and with B3LYP-D4's vibrations. Any CCSD(T) is Psi4 1.11's DLPNO, with MP2's correction to the basis limit and ωB97M-V's solvation. The separate reactants are the cluster alone, and the etchant with its waters, each at 1 mol/L but for water, which is pure.", "Against eight measured equilibria, ωB97M-V's net reactions are 28 kJ/mol (109%) too favourable for the four in which HF replaces a borate's OH, and 6 (47%) off on average for the rest.", {"for": ["HF"], "about": "Against the NBS tables (Wagman et al., J. Phys. Chem. Ref. Data 11, Suppl. 2, 1982), ωB97M-V in SMD hydrates a lone HF 14 kJ/mol (43%) too weakly, and a water 4 kJ/mol (16%) too strongly, which by itself makes the side with HF too high."}], "members": [{"member": "HF", "note": "The form of [OH][Ga]([OH])(<-[OH2])[O][In]([OH])([OH])<-[OH2] that is used has OH(Ga) and OH(Ga)(In) in place of the named form's O(Ga)(In) and OH₂(Ga), since none was found that is clearly lower by ωB97M-V.", "ωB97M-V": -8.2, "PBE0-D3(BJ)": -3.1, "r²SCAN-D4": -3.5, "LC-ωPBE-D3(BJ)": -7.9, "CCSD(T)": -7.7, "ωB97M-V in C-PCM": 2.6}, {"member": "H₃PO₄", "note": "The form of [OH][Ga]([OH])(<-[OH2])[O][In]([OH])([OH])<-[OH2] that is used has OH(Ga) and OH(Ga)(In) in place of the named form's O(Ga)(In) and OH₂(Ga), since none was found that is clearly lower by ωB97M-V.", "ωB97M-V": -2.7, "PBE0-D3(BJ)": -1.9, "r²SCAN-D4": 1.8, "LC-ωPBE-D3(BJ)": -4.2, "CCSD(T)": -4.3, "ωB97M-V in C-PCM": 1.2}, {"member": "HCl", "note": "The form of [OH][Ga]([OH])(<-[OH2])[O][In]([OH])([OH])<-[OH2] that is used has OH(Ga) and OH(Ga)(In) in place of the named form's O(Ga)(In) and OH₂(Ga), since none was found that is clearly lower by ωB97M-V.", "ωB97M-V": -31.3, "PBE0-D3(BJ)": -31.3, "r²SCAN-D4": -25.4, "LC-ωPBE-D3(BJ)": -29.2, "CCSD(T)": -32.7, "ωB97M-V in C-PCM": -20.1}, {"member": "H₂O₂, keeping its O–O bond", "note": "The form of [OH][Ga]([OH])(<-[OH2])[O][In]([OH])([OH])<-[OH2] that is used has OH(Ga) and OH(Ga)(In) in place of the named form's O(Ga)(In) and OH₂(Ga), since none was found that is clearly lower by ωB97M-V.", "ωB97M-V": 43.7, "PBE0-D3(BJ)": 49.1, "r²SCAN-D4": 47.7, "LC-ωPBE-D3(BJ)": 46.6, "CCSD(T)": 39.9, "ωB97M-V in C-PCM": 53.0}, {"member": "oxalic acid", "note": "The form of [OH][Ga]([OH])(<-[OH2])[O][In]([OH])([OH])<-[OH2] that is used has OH(Ga) and OH(Ga)(In) in place of the named form's O(Ga)(In) and OH₂(Ga), since none was found that is clearly lower by ωB97M-V.", "ωB97M-V": 9.4, "PBE0-D3(BJ)": 10.0, "r²SCAN-D4": 12.6, "LC-ωPBE-D3(BJ)": 9.8, "CCSD(T)": 9.2, "ωB97M-V in C-PCM": 16.0}], "agreement": {"margin": 4.0, "all methods": {"on_each_member's_sign": {"agree": 3, "disagree": 0, "too_close_to_tell": 2}, "on_each_pair's_order": {"agree": 9, "disagree": 0, "too_close_to_tell": 1}}, "PBE0-D3(BJ) against ωB97M-V": {"on_each_member's_sign": {"agree": 3, "disagree": 0, "too_close_to_tell": 2}, "on_each_pair's_order": {"agree": 9, "disagree": 0, "too_close_to_tell": 1}, "mean_difference": 2.38, "mean_absolute_difference_as_percent_of_the_mean_size": 12.5, "mean_absolute_difference_in_changes_between_members_as_percent_of_their_mean_size": 9.1}, "r²SCAN-D4 against ωB97M-V": {"on_each_member's_sign": {"agree": 3, "disagree": 0, "too_close_to_tell": 2}, "on_each_pair's_order": {"agree": 10, "disagree": 0}, "mean_difference": 4.46, "mean_absolute_difference_as_percent_of_the_mean_size": 23.4, "mean_absolute_difference_in_changes_between_members_as_percent_of_their_mean_size": 3.6}, "LC-ωPBE-D3(BJ) against ωB97M-V": {"on_each_member's_sign": {"agree": 4, "disagree": 0, "too_close_to_tell": 1}, "on_each_pair's_order": {"agree": 9, "disagree": 0, "too_close_to_tell": 1}, "mean_difference": 0.84, "mean_absolute_difference_as_percent_of_the_mean_size": 7.6, "mean_absolute_difference_in_changes_between_members_as_percent_of_their_mean_size": 6.3}, "CCSD(T) against ωB97M-V": {"on_each_member's_sign": {"agree": 4, "disagree": 0, "too_close_to_tell": 1}, "on_each_pair's_order": {"agree": 9, "disagree": 0, "too_close_to_tell": 1}, "mean_difference": -1.3, "mean_absolute_difference_as_percent_of_the_mean_size": 7.9, "mean_absolute_difference_in_changes_between_members_as_percent_of_their_mean_size": 6.0}, "ωB97M-V in C-PCM against ωB97M-V": {"on_each_member's_sign": {"agree": 3, "disagree": 0, "too_close_to_tell": 2}, "on_each_pair's_order": {"agree": 9, "disagree": 0, "too_close_to_tell": 1}, "mean_difference": 8.36, "mean_absolute_difference_as_percent_of_the_mean_size": 43.9, "mean_absolute_difference_in_changes_between_members_as_percent_of_their_mean_size": 11.2}}}]}